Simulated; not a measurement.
{"film": "amorphous Ga–Zn oxide (Ga:Zn = 2:1)", "defect": "one H in an oxygen vacancy", "method": "Plane-wave PAW DFT in VASP 6.6.1, with the potentials In_d, Ga_d_GW, Zn, O and H, at 450 eV, in a periodic amorphous cell of about 72 metal atoms, made self-consistent at the one k-point (¼, ¼, ¼). Each run begins with a rough one in PBEsol, which in a charged cell gives a BRMIX warning, as it starts from neutral atoms. Every run is a single point at a structure that r²SCAN relaxed in our DFT code, in a cell that a learned potential had quenched. A defect's structure is a minimum from a search about one site. It needn't be the lowest there, nor its charge the stable one. The cell has one defect for about 100 O, and a uniform background cancels any charge. Its O are matched to the perfect film's by the least movement, which also names any vacant site, and a distance from the defect is from the nearest of that site and its H. r²SCAN and LAK are meta-GGAs, and HSE06 is a screened hybrid. A quadrupole coupling, as NMR sees it, is C_Q = eQV_zz/h, where V_zz is the largest principal value in size of the electric field gradient at the nucleus, with the atoms at rest and no spin. η is that tensor's asymmetry, from 0 to 1, and near 1 the sign of C_Q means little. Q is 2.85783 for ²H, −25.58 for ¹⁷O, 772 for ¹¹⁵In, 107 for ⁷¹Ga and 122 for ⁶⁷Zn, in mb (Pyykkö, Mol. Phys. 116, 1328, 2018), the last good to 8%. The cores are frozen, so their polarisation is left out. The atoms described are any H, any hydroxyl's O, the nearest metal to any H on metal and, where electrons are trapped, the nearby metal or pair of metals whose spheres gain most s electrons in r²SCAN. Beside an H, those must also match the metals that hold the electrons in our DFT code. If that leaves no O or no metal, the most changed one is added, which is that within 4 Å whose 1s level the defect moves most, up or down. In, Ga and Zn count as bonded to O within 2.65, 2.35 and 2.5 Å, and to H within 2.45, 2.2 and 2.25, and H to O within 1.3.", "film's_making": "The film is modelled by 8 cubic, periodic and stoichiometric cells of 168 atoms, with no surface and no hydrogen of their own. A learned potential cooled each from a melt, at 10 K/ps from 1,900 to 700 K, at no pressure. r²SCAN relaxed the cells to zero pressure, though a cube keeps a shear stress of about 1 GPa, and aged them: it put a vacancy (neutral, and +2) or a proton at each O, or a hydride beside each metal atom, relaxed, undid that and relaxed again, and kept any form that was over 0.04 eV lower with no O–O or metal–metal bond. A wider search can still find lower ones. A sputtered or ALD film isn't made so, and its structure may differ.", "known_errors": "Against PySCF's r²SCAN with all electrons in 11 small molecules, the gradients at In, Ga and Zn were on average 10 to 12% too small with the usual potentials, and 2 to 4% with semicore ones, which free the next s and p shells. With either they were about 4% too small at O, and 3% too large at H. In four cells of amorphous InGaZnO₄, semicore potentials raised In's by 10%, Ga's by 9% and Zn's by 4%. No value here is corrected for that. In five defects' cells with the usual potentials, a cutoff of 600 eV or four k-points moved an element's in r²SCAN by under 1% on average. No larger cell was tried, and no second code has repeated a film.", "lab_check": "Against seven measured couplings of Zn, Ga and O in crystalline oxides and hydroxides, r²SCAN's median miss was 20%, which misses our bar of 15%, LAK's 20% and HSE06's 18%. r²SCAN's were 20 to 26% too small at three Ga, 43% at the one Zn, and up to 17% too large at three O. With semicore potentials, which we tried afterwards, its median miss was 18%. We found none at In or H, or in a film.", "series": "Quadrupole couplings: single H atoms in oxygen vacancies in amorphous Ga–Zn oxide (Ga:Zn = 2:1)", "cell": {"name": "cell 5, site 164", "atoms_with_no_defect": "Ga48 Zn24 O96", "side_Å": 12.79, "film's_density_g/cm³": 5.08}, "charge": "+1", "hydrogen_is": "H on metal", "metals_about_the_vacant_site_in_the_perfect_film": "Ga2Zn", "atoms_within_4_Å_of_the_defect_or_described_below,_by_their_numbers_in_this_cell,_xyz_in_Å": "the vacant site: 0.18 -0.09 -0.08; H 167: 0.00 0.00 0.00; Ga 15: -0.47 1.31 -0.77; Zn 70: -1.13 -1.42 0.61; O 127: 0.64 -2.38 0.64; Ga 21: 2.12 -1.31 0.97; O 150: 2.47 0.48 1.05; O 93: -2.43 -0.76 -1.03; O 85: 0.62 2.70 -0.31; O 125: -2.10 1.88 -0.06; O 72: 0.05 -1.73 -2.43; Zn 52: 1.38 2.09 1.40; O 130: -0.82 1.04 -2.56; O 136: -2.26 -0.15 1.82; Ga 46: -1.46 -0.70 -2.62; O 117: 0.33 1.02 2.90; Ga 44: -3.27 0.41 0.23; Zn 57: 0.37 -3.29 -1.24; Ga 42: -1.53 1.07 3.02; O 116: 3.34 -1.89 -0.30; O 157: -2.57 -2.73 0.90; O 110: 3.27 1.44 -1.83; Zn 60: 3.93 -0.34 -1.37; O 144: 2.55 -1.36 2.85", "about_this_form": ["The film doesn't go back once this defect is undone, so its changes include a lasting rearrangement."], "nuclei": [{"nucleus": "²H of atom 167", "is": "an H on metal", "neighbours_(and_how_many_O_each_metal_has)": "Ga at 1.59 Å (3 O), Zn at 1.92 Å (4 O); nearest O at 2.54 and 2.72 Å", "C_Q_MHz": {"r²SCAN": 0.073, "LAK": 0.076, "HSE06": 0.075}, "η": {"r²SCAN": 0.26, "LAK": 0.25, "HSE06": 0.26}}, {"nucleus": "¹⁷O of atom 144", "is": "the most changed O within 4 Å", "neighbours_(and_how_many_O_each_metal_has)": "Ga at 1.86 Å (4 O), Ga at 1.87 Å (4 O), Ga at 1.92 Å (4 O)", "from_the_defect_Å": 3.98, "in_the_perfect_film": "Ga at 1.82 Å (4 O), Ga at 1.97 Å (5 O), Ga at 2.11 Å (5 O), Ga at 2.24 Å (5 O)", "moved_from_there_Å": 1.22, "in_the_perfect_film_in_r²SCAN": {"C_Q_MHz": 3.16, "η": 0.45}, "C_Q_MHz": {"r²SCAN": 5.55, "LAK": 5.25, "HSE06": 5.74}, "η": {"r²SCAN": 0.36, "LAK": 0.36, "HSE06": 0.35}}, {"nucleus": "⁷¹Ga of atom 15", "is": "the nearest metal to an H on metal", "neighbours": "O at 1.83, 1.84 and 1.87 Å; H at 1.59 Å; nearest metal Ga at 2.90 Å", "from_the_defect_Å": 1.59, "in_the_perfect_film": "O at 1.81, 1.82, 1.83 and 1.87 Å; nearest metal Zn at 2.93 Å", "moved_from_there_Å": 0.14, "in_the_perfect_film_in_r²SCAN": {"C_Q_MHz": -13.6, "η": 0.88}, "C_Q_MHz": {"r²SCAN": 12.7, "LAK": 12.7, "HSE06": 13.2}, "η": {"r²SCAN": 0.16, "LAK": 0.16, "HSE06": 0.18}}], "other_atoms_within_4_Å": {"columns": "the atom (and its neighbours), its distance from the defect in Å, C_Q in MHz in the perfect film in r²SCAN, the same here in r²SCAN, LAK and HSE06, and η here in r²SCAN", "rows": ["Zn 70 (4 O and 1 H, was 5 O) 1.92 -33.4 21.5 22.3 22.1 0.53", "O 127 (GaZn3) 2.44 -2.21 3.44 3.23 3.54 0.66", "Ga 21 (4 O) 2.52 33.0 25.0 25.0 25.7 0.72", "O 150 (Ga2Zn, was Ga3Zn) 2.61 3.46 5.53 5.26 5.69 0.29", "O 93 (Ga2Zn2) 2.74 -4.45 -4.07 -3.87 -4.23 0.39", "O 85 (Ga2Zn) 2.78 5.29 5.19 4.87 5.34 0.43", "O 125 (Ga3) 2.82 5.51 5.24 4.89 5.43 0.24", "O 72 (Ga2Zn) 2.87 4.92 4.68 4.33 4.85 0.46", "Zn 52 (4 O, was 5 O) 2.87 -11.3 22.2 22.8 22.4 0.61", "O 130 (Ga2Zn) 2.88 6.02 6.00 5.54 6.21 0.13", "O 136 (Ga3Zn) 2.91 -3.44 -3.46 -3.26 -3.59 0.65", "Ga 46 (4 O) 3.08 -10.6 10.1 10.1 10.4 0.99", "O 117 (Ga2Zn) 3.09 5.45 5.37 4.98 5.59 0.71", "Ga 44 (5 O) 3.30 15.9 17.4 17.3 18.0 0.28", "Zn 57 (4 O) 3.41 -20.8 -21.0 -21.3 -21.9 0.46", "Ga 42 (4 O) 3.55 -12.9 10.9 10.9 11.2 0.29", "O 116 (Ga2Zn) 3.64 5.97 6.04 5.72 6.22 0.41", "O 157 (Ga2Zn2) 3.86 3.09 2.88 2.74 2.97 0.68", "O 110 (Ga2Zn) 3.87 4.89 5.41 5.13 5.52 0.32", "Zn 60 (4 O) 3.97 23.8 -20.3 -20.6 -21.2 0.90"]}, "run_times": ["r²SCAN ground state, with core levels and field gradients, in VASP, 2 runs (168 atoms): 647 to 681 s each on 16 vCPUs (AMD EPYC).", "LAK ground state, with core levels and field gradients, in VASP (168 atoms): 843 s on 16 vCPUs (AMD EPYC).", "HSE06 ground state, with core levels and field gradients, in VASP (168 atoms): 3,966 s on 16 vCPUs (AMD EPYC)."]}